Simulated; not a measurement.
{"formula": "RbLiPb2Cl6", "space_group": "R3", "property": "spin–orbit splittings at the band edges", "method": {"name": "r²SCAN with spin–orbit coupling", "program": "dft", "known_error": "In our tests on 11 semiconductors with no atom heavier than tellurium, r²SCAN's split-off energies were typically 5% under the measured ones (in Carrier and Wei, arXiv:cond-mat/0403409), while its gaps are usually too narrow, and its spin splittings have had only one test against measurement (Sakano et al., arXiv:1205.3005)."}, "notes": ["The bands, and so the gap, were made self-consistent with spin–orbit coupling, with no atom moved.", "Coordinates of k are in the reciprocal axes of the conventional cell.", "The remaining notes are on the crystal's structure and ground state.", "Without spin–orbit coupling, the gap in r²SCAN+rVV10 of a halide of Tl or Pb is typically about 10% too narrow.", "With spin–orbit coupling a gap in r²SCAN+rVV10 is usually too narrow, so it needn't be nearer the real one than the gap without."], "values": {"r²SCAN_gap_without_the_coupling_eV": 3.74, "r²SCAN_gap_with_the_coupling_eV": 2.71, "valence_top_at": "near k = (0.01, 0, 0.01)", "conduction_bottom_at": "near k = (0, 0, 0.38)", "valence_spin_splitting_meV": 4, "valence_spin_splitting_coefficient_α_eV_Å": 0.14, "conduction_spin_splitting_meV": 300, "conduction_spin_splitting_coefficient_α_eV_Å": 1.3}, "structure": {"cell": {"a": 7.301, "c": 19.264}, "sites": [["Rb", "3a", 0, 0, 0], ["Li", "3a", 0, 0, 0.4752], ["Pb", "3a", 0, 0, 0.276], ["Pb", "3a", 0, 0, 0.7921], ["Cl", "9b", 0.0193, 0.3223, 0.5448], ["Cl", "9b", 0.0348, 0.6118, 0.0501]], "relaxed_in": "r²SCAN+rVV10", "starting_structure": "a calculated one from the Alexandria database"}, "ground_state": {"method": "r²SCAN+rVV10", "program": "dft", "energy_above_hull_meV_per_atom": 92, "magnetic_order": "none"}, "notes_on_the_results": {"notes": ["Without the coupling, neither edge is a threefold level that lies clear of the other bands, so no split-off energy is given.", "Spins at the valence edge: the band's two branches lie 3.8 meV apart. The edge lies 0.015 Å⁻¹ from Γ, where time reversal makes them meet, and under 1 meV higher than the band there. Near Γ they part by 2αk, with a linear coefficient α of 0.14 eV Å across [0 0 1] and next to nothing along it. The spins mix Rashba's pattern with a radial one. Their component along any one axis makes up at most 49% of their squared length, with each direction of k weighted by its splitting squared. Rashba's pattern makes up 73% of the spins' squared length, with the same weights.", "Spins at the conduction edge: the band's two branches lie 300 meV apart. The edge lies 0.122 Å⁻¹ from Γ, where time reversal makes them meet, and 89 meV lower than the band there. Near Γ they part by 2αk, with a linear coefficient α of 1.33 eV Å along [0 0 1] and 0.98 across it. The spins mix Rashba's pattern with a radial one. Their component along any one axis makes up at most 61% of their squared length, with each direction of k weighted by its splitting squared. But the spin–orbit field that splits the branches keeps less to one axis than the spins do, since they follow it more fully along some axes than along others. The field's share, which is the largest α² over the sum of α² along α's three principal axes, is 48%, and counts as the overall share. Rashba's pattern makes up 35% of the spins' squared length, with the same weights."]}, "run_times": {"this_property": ["r²SCAN single point, 2 runs (10 atoms): 9 s (50 k-points) and 15 s (5×5×5 k-mesh) on 4 vCPUs (Intel Xeon).", "r²SCAN single point with band energies, 4 runs (10 atoms, 50 k-points): from 13 s (bands at 18 k-points) to 20 s (bands at 41 k-points) on 4 vCPUs (Intel Xeon), summing to 66 s.", "r²SCAN+SOC single point with band energies (10 atoms, 50 k-points, with a search for the band edges over many further k-points): 16 s on 16 vCPUs (AMD EPYC).", "Together these used 10 vCPU-minutes."]}}